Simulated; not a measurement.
{"formula": "CuPH2Se4", "space_group": "P1", "property": "refractive index and optical absorption", "method": {"name": "r²SCAN by independent particles, moved to HSE06's gap, without excitons, local fields, phonons or spin–orbit coupling", "program": "dft", "known_error": "In our tests on 54 crystals with direct gaps over 1.2 eV, it missed the refractive index measured below the gap by 3% on average, while Abbe numbers were about a quarter too high, and absorption near the edge was often only half the measured."}, "notes": ["Local fields, which are strong in a molecule or a molecular ion, would lower the index most along its bonds, and can halve the birefringence.", "The onsets share the error of HSE06's gap. In our tests on 80 compounds of Cu or Ag, HSE06 missed the measured gap by 0.35 eV on average, and was usually too narrow.", "Coordinates of k are in the reciprocal axes of the conventional cell.", "The remaining notes are on the crystal's structure and ground state.", "r²SCAN puts Cu's and Ag's filled d levels too high, so such a compound's gap is typically 0.6 to 1.1 eV too narrow, and can close."], "structure": {"cell": {"a": 5.676, "b": 5.861, "c": 6.384, "alpha": 115.35, "beta": 115.17, "gamma": 91.23}, "sites": [["Cu", "1a", 0, 0, 0], ["P", "1a", 0.7617, 0.2464, 0.5061], ["H", "1a", 0.318, -0.0162, 0.4915], ["H", "1a", 0.647, 0.5317, 0.9207], ["Se", "1a", 0.1128, 0.1819, 0.7743], ["Se", "1a", 0.3836, 0.8997, 0.2695], ["Se", "1a", 0.6332, 0.6109, 0.725], ["Se", "1a", 0.8195, 0.325, 0.2283]], "relaxed_in": "r²SCAN", "starting_structure": "a calculated one from the Alexandria database"}, "values": {"refractive_index_at_long_wavelengths": 2.57, "electronic_permittivity": 6.6, "refractive_index_at_589_nm": 2.94, "refractive_index_at_589_nm_by_polarisation": {"at 37° from b": 2.79, "at 34° from a": 2.94, "at 53° from c": 3.1}, "birefringence_at_long_wavelengths": 0.153, "birefringence_at_589_nm": 0.311, "abbe_number": null, "onset_of_direct_absorption_at_1_per_μm_eV": 2.35, "onset_above_band_gap_eV": 0.17, "onset_of_direct_absorption_at_10_per_μm_eV": 2.55, "direct_absorption_at_589_nm_per_μm": 0, "efficiency_of_an_ideal_solar_cell_0.5_μm_thick_by_direct_absorption_percent": 14.1}, "ground_state": {"method": "r²SCAN", "program": "dft", "energy_above_hull_meV_per_atom": 24, "magnetic_order": "none"}, "notes_on_the_results": {"notes": ["Every transition is moved up by 0.74 eV, which makes the least direct gap 2.33 eV, as in HSE06. The band gap in HSE06 is 2.18 eV, and without phonons nothing is absorbed between the two.", "The transition across r²SCAN's least direct gap, at a point near k = (−0.54, 0.45, 0.12), is weak: its Kane energy 2|p|²/m is 0.25 eV, as a mean over polarisations. The first transition at that point whose mean Kane energy is 1 eV or more lies 1.77 eV higher.", "The polarisations' onsets lie close together: their spread, from where one reaches 1 per μm to where all do, is 0.04 eV.", "Up to 9 eV, the mean ε₂, smoothed by 0.1 eV, has peaks of 6.6 at 2.8 eV, 7.8 at 4.5 eV, 5.4 at 6.0 eV and 7.1 at 8.5 eV.", "The mean index rises by 0.7714 from 656 to 486 nm, for an Abbe number of 2.5, which doesn't count, since the crystal absorbs at or near those wavelengths.", "Sunlight (AM1.5G) offers 11.0 mA/cm² above the band gap of 2.18 eV, of which a film 500 nm thick on a mirror, with no reflection at its front, absorbs 8.2 by direct transitions. With only the radiative loss of a perfect absorber with that gap, a film's efficiency would be 14.1%."]}, "run_times": {"this_property": ["HSE06 single point with band energies (8 atoms, 100 k-points, bands at 11 k-points): 34 s on 16 vCPUs (Intel Xeon).", "r²SCAN single point with independent-particle optics (8 atoms, 120 k-points, 60-point k-mesh for the optics, 78 bands, k·p interpolation between the k-points): 42 s on 4 vCPUs (Intel Xeon).", "r²SCAN single point with independent-particle optics (8 atoms, 120 k-points, 1 k-point for the optics, 14 empty bands): 29 s on 4 vCPUs (Intel Xeon).", "Together these used 14 vCPU-minutes."]}}